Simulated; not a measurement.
{"formula": "BaSr2Ge4", "space_group": "Immm", "property": "orbital make-up of the electronic states", "method": {"name": "r²SCAN, with Löwdin's projections of the states", "program": "our DFT code", "known_error": "In our tests on 61 crystals, our DFT code and VASP agreed within 0.05 eV on a centre and 1 point on a share nine times in ten, but another choice of orbitals often changes a share by 10 to 60% of itself, and typically moves a centre by 0.1 eV, or by 0.3 for an early metal's d and 0.7 for a metal's p."}, "notes": ["Our DFT code projects the states on free atoms' orbitals, made orthogonal by Löwdin's method, and our own script averages over energy, so counts and shares are approximate.", "A shell's centre is the mean energy of the middle 80% of its filled states, over all its element's atoms, and its marks are the means around their 10% and 90% points. Its count includes its share of the bonds, so a formally empty shell has one too.", "Energies are from the Fermi level, and states are counted down to −17 eV. A shell may have gaps between its marks, so its centre is a mean and needn't be a level. Weight in a distant band can pull a mark far out, and the centre too.", "Densities of states are of both spins, and are converged to about 5%, except beside narrow peaks and in dips. Those at the Fermi level are averaged over about 0.1 eV, so beside a steep edge they take in its tail.", "The rest of the states lies in shells that aren't named, such as most elements' outer s, or in no orbital, as between the atoms. Most metals' empty p shells aren't projected on, so their neighbours' counts and shares take in part of that weight.", "The empty d shells of Ba and Sr are projected on for the shares, and not for the counts.", "The d shells of Ba and Sr are wide enough to take in part of the neighbours' states, so their weight at the Fermi level can be too high.", "These states are calculated without spin–orbit coupling, which would split Ba 5p."], "structure": {"cell": {"a": 4.203, "b": 4.937, "c": 19.151}, "sites": [["Ba", "2a", 0, 0, 0], ["Sr", "4j", 0.5, 0, 0.182], ["Ge", "4i", 0, 0, 0.4299], ["Ge", "4j", 0.5, 0, 0.3521]], "relaxed_in": "r²SCAN", "starting_structure": "a calculated one from the Alexandria database"}, "values": {"filled_shells": {"Ba 5p": {"electrons_per_atom": 6.0, "centre_eV": -13.89, "lower_mark_eV": -14.1, "upper_mark_eV": -13.2}, "Ge 4s": {"electrons_per_atom": 1.5, "centre_eV": -8.5, "lower_mark_eV": -10.6, "upper_mark_eV": -4.3}, "Ge 4p": {"electrons_per_atom": 3.3, "centre_eV": -2.58, "lower_mark_eV": -6.9, "upper_mark_eV": -0.8}}, "states_at_the_fermi_level_per_eV_per_atom": 0.41, "mean_states_per_eV_per_atom_in_ranges_from_the_fermi_level": {"−1.5 to 0 eV": 0.38, "−0.3 to 0 eV": 0.41, "0 to 0.3 eV": 0.38, "0 to 1.5 eV": 0.48}, "shares_at_the_fermi_level_percent": {"Ge 4p": 47, "Sr 4d": 32, "Ba 5d": 8, "Ge 4s": 8, "the rest": 5}, "states_at_the_fermi_level_per_eV_per_atom_of_its_element": {"Ba 5d": 0.24, "Sr 4d": 0.46, "Ge 4s": 0.055, "Ge 4p": 0.34}}, "ground_state": {"method": "r²SCAN", "program": "our DFT code", "energy_above_hull_meV_per_atom": 33, "magnetic_order": "none"}, "notes_on_the_results": {"notes": ["Within 1.5 eV of the Fermi level the density of states, per eV and atom and averaged over about 0.1 eV, is highest (0.74) at +0.70 eV. It stays above half of that from +0.23 to +1.08 eV. Within 1.5 eV of the Fermi level it is lowest (0.26) at +1.25 eV."]}, "run_times": {"this_property": ["Our DFT code, r²SCAN single point with density of states, 2 runs (7 atoms, 9×9×9 k-mesh, 16×16×16 k-mesh for the density of states): 35 to 41 s each on 16 vCPUs (AMD EPYC).", "Of these, the runs added for the analysis of the shells (methods run: r²SCAN) used 11 vCPU-minutes.", "Of these, the runs added for the analysis of the Fermi level (methods run: r²SCAN) used 9.3 vCPU-minutes.", "A calculation may also rest on runs that weren't added for it."]}}